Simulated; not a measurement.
{"material": "amorphous Tb₀.₆P₀.₄O₁.₉ on Ge₇Sn", "family": "amorphous insulators on silicon, germanium and other cubic channels", "design": {"channel": "Ge7Sn", "host": "Tb", "guest": "P", "share": 0.4, "nitrogen": 0}, "what": "one cell of amorphous Tb₀.₆P₀.₄O₁.₉", "formula": "Tb22O68P14", "method": "Quenched from the melt with the learned potential PET-MAD, which also gave the vibrations, and relaxed with its cell in r²SCAN (our DFT code). The gap with vibrations is from one snapshot, so its difference from the gap at rest is noisy. A gap is at Γ. It passes over one filled level for every 20 anions, and up to as many empty ones that are spread over fewer than ten atoms. The optical permittivity is from r²SCAN in VASP.", "check_against_measurements": {"summary": "This method failed its check, against internal photoemission from one group on 12 channels and photoemission from seven groups on silicon. Between channels, a change in the insulator's conduction edge over the channel's valence edge was 0.68 eV off (root mean square), where 0.5 was allowed and predicting no change gives 0.70. A change of insulator was 0.69 eV off for electrons, against 0.64, and 0.87 for holes, against 0.92. Without silica, both were about twice as far off as predicting no change. Against internal photoemission, the conduction edges of insulators other than silica lay 0.5 eV too low on silicon, on average, and 0.5 eV too high on germanium. Barriers for holes were 0.7 eV too high on average, and Al₂O₃'s and HfO₂'s on silicon 0.9 to 2.3 eV too high. Nine of the alloy channels weren't compared, SiGe among them. The channel's gap, which the barrier for electrons subtracts, is unchecked, as are the density, the permittivity and the bonds.", "properties": {}}, "known_limit": "Where our DFT code holds a lanthanide's 4f shell in the core, it uses pslibrary's PAW files with an added f projector. That projector was set by agreement with VASP, so a repeat in VASP isn't wholly independent.", "caveats": ["The learned potential treated Tb as Y. DFT has Tb with its 4f shell in the core, so the edges leave out any 4f levels.", "By our own rule, a cell is partly crystallised if its cations' strongest Bragg peak is over half a perfect crystal's. Glassy ones have 0.15 to 0.4 of it, and some lie between.", "The hybrid's gaps of these glasses can miss those of real films by about 2 eV either way. Silica's is 9.9 eV against a measured 8.9 (Afanas'ev and Stesmans, 2000)."], "quench_ps": 14.1, "partly_crystallised": false, "density_g_cm3": 5.729, "optical_permittivity_zz": 3.028, "gap_ev": {"r2scan": 5.112, "hse06": 6.155, "dielectric_dependent_pbe0": 7.669, "dielectric_dependent_pbe0_with_vibrations": 7.266}, "cations": {"P": {"anions_around": 4.0, "median_bond_angstrom": 1.541}, "Tb": {"anions_around": 6.955, "median_bond_angstrom": 2.339}}, "largest_force_left_ev_angstrom": 0.049, "structure_from_learned_potential": {"lattice_angstrom": [[11.375, 0.0, 0.0], [0.0, 11.375, 0.0], [0.0, 0.0, 11.375]], "sites_fractional": [["O", 0.1338, 0.7231, 0.0466], ["P", 0.0548, 0.989, 0.8106], ["Tb", 0.6055, 0.0481, 0.1489], ["O", 0.8503, 0.2892, 0.7834], ["P", 0.7976, 0.7701, 0.9144], ["O", 0.3325, 0.3402, 0.2559], ["O", 0.7913, 0.0188, 0.0585], ["P", 0.8623, 0.1117, 0.1294], ["O", 0.3654, 0.2649, 0.712], ["O", 0.5913, 0.8516, 0.1605], ["Tb", 0.1049, 0.017, 0.33], ["O", 0.1337, 0.2049, 0.297], ["O", 0.1063, 0.6898, 0.5404], ["O", 0.722, 0.5042, 0.81], ["Tb", 0.9405, 0.7591, 0.3889], ["Tb", 0.2109, 0.7031, 0.2293], ["O", 0.6025, 0.3602, 0.0686], ["O", 0.4615, 0.1703, 0.4733], ["Tb", 0.7019, 0.5334, 0.4766], ["O", 0.5101, 0.4991, 0.4279], ["O", 0.8232, 0.506, 0.053], ["Tb", 0.6669, 0.8476, 0.4159], ["O", 0.2054, 0.9631, 0.17], ["O", 0.1737, 0.2976, 0.6056], ["O", 0.6757, 0.1677, 0.4864], ["O", 0.7718, 0.8875, 0.8494], ["O", 0.2367, 0.8079, 0.4032], ["O", 0.3063, 0.9724, 0.9775], ["O", 0.8354, 0.9271, 0.4464], ["O", 0.9061, 0.5315, 0.4262], ["Tb", 0.2688, 0.2533, 0.4243], ["Tb", 0.301, 0.8699, 0.8082], ["Tb", 0.8374, 0.0715, 0.5689], ["O", 0.6009, 0.3215, 0.8407], ["O", 0.8846, 0.2178, 0.0472], ["O", 0.2596, 0.0572, 0.4328], ["O", 0.7768, 0.1547, 0.2252], ["Tb", 0.0274, 0.8855, 0.0613], ["O", 0.0627, 0.8968, 0.4991], ["Tb", 0.3971, 0.5914, 0.7463], ["O", 0.4122, 0.0507, 0.1554], ["O", 0.4297, 0.2663, 0.9726], ["O", 0.5757, 0.0317, 0.3438], ["O", 0.9546, 0.0144, 0.7229], ["O", 0.5105, 0.5167, 0.8865], ["Tb", 0.1178, 0.4948, 0.5785], ["P", 0.2435, 0.326, 0.7179], ["O", 0.7662, 0.3915, 0.5955], ["Tb", 0.5355, 0.1294, 0.6604], ["Tb", 0.8155, 0.0999, 0.8694], ["P", 0.3835, 0.5467, 0.4531], ["O", 0.8729, 0.6911, 0.8365], ["Tb", 0.7297, 0.6528, 0.1372], ["Tb", 0.8998, 0.5027, 0.8781], ["O", 0.1725, 0.0419, 0.7721], ["P", 0.8734, 0.3386, 0.6575], ["O", 0.6822, 0.7141, 0.5586], ["O", 0.5477, 0.4734, 0.6788], ["Tb", 0.3096, 0.1483, 0.8714], ["Tb", 0.6243, 0.8266, 0.7094], ["O", 0.383, 0.6402, 0.5487], ["O", 0.4851, 0.7969, 0.3409], ["O", 0.0484, 0.6041, 0.2852], ["O", 0.1831, 0.2874, 0.8309], ["Tb", 0.1781, 0.3202, 0.16], ["P", 0.4912, 0.7697, 0.2064], ["O", 0.2498, 0.4629, 0.722], ["O", 0.5737, 0.2459, 0.2945], ["P", 0.2934, 0.0345, 0.0978], ["O", 0.4572, 0.7692, 0.763], ["O", 0.4232, 0.0272, 0.7693], ["Tb", 0.3894, 0.9302, 0.4616], ["P", 0.0001, 0.4884, 0.3368], ["O", 0.2373, 0.1553, 0.065], ["P", 0.5606, 0.2787, 0.9697], ["P", 0.5754, 0.1599, 0.397], ["P", 0.182, 0.6125, 0.9796], ["O", 0.6795, 0.7156, 0.9473], ["O", 0.9635, 0.4043, 0.2387], ["O", 0.6897, 0.4815, 0.2765], ["O", 0.5536, 0.9385, 0.5677], ["P", 0.1645, 0.8108, 0.5199], ["O", 0.5357, 0.6428, 0.1836], ["O", 0.34, 0.5856, 0.3304], ["Tb", 0.494, 0.4457, 0.2349], ["O", 0.0857, 0.8615, 0.8444], ["O", 0.099, 0.4255, 0.4031], ["O", 0.2536, 0.8496, 0.613], ["O", 0.7714, 0.7219, 0.3133], ["P", 0.599, 0.4621, 0.8025], ["O", 0.6252, 0.1595, 0.9782], ["O", 0.8629, 0.7862, 0.0353], ["O", 0.0414, 0.8346, 0.2515], ["O", 0.2685, 0.6625, 0.8862], ["O", 0.372, 0.7865, 0.1521], ["O", 0.9726, 0.0533, 0.1762], ["O", 0.3081, 0.4437, 0.4953], ["Tb", 0.7848, 0.3615, 0.1679], ["O", 0.9256, 0.2423, 0.5794], ["O", 0.2379, 0.5391, 0.0809], ["O", 0.0844, 0.5419, 0.9221], ["O", 0.7092, 0.0722, 0.7127], ["O", 0.9622, 0.4426, 0.6817], ["O", 0.005, 0.042, 0.9272]]}, "structure_after_r2scan": {"lattice_angstrom": [[11.644, 0.028, 0.131], [0.028, 11.071, 0.106], [0.131, 0.106, 11.285]], "sites_fractional": [["O", 0.1504, 0.7309, 0.0514], ["P", 0.0549, 0.9888, 0.8144], ["Tb", 0.612, 0.05, 0.1491], ["O", 0.8364, 0.2543, 0.7378], ["P", 0.7961, 0.7693, 0.9238], ["O", 0.3482, 0.3289, 0.2672], ["O", 0.8049, 0.0063, 0.0685], ["P", 0.8708, 0.1067, 0.1326], ["O", 0.3519, 0.2912, 0.708], ["O", 0.5981, 0.8546, 0.1813], ["Tb", 0.1282, 0.01, 0.3497], ["O", 0.1489, 0.2081, 0.3346], ["O", 0.0742, 0.6754, 0.5413], ["O", 0.7239, 0.4991, 0.809], ["Tb", 0.9302, 0.7626, 0.3991], ["Tb", 0.2168, 0.7033, 0.2352], ["O", 0.6083, 0.3507, 0.0578], ["O", 0.4878, 0.1971, 0.4767], ["Tb", 0.6849, 0.5503, 0.4749], ["O", 0.5016, 0.4836, 0.4275], ["O", 0.8215, 0.4947, 0.0496], ["Tb", 0.6642, 0.8671, 0.423], ["O", 0.2195, 0.9627, 0.1832], ["O", 0.1673, 0.2901, 0.5995], ["O", 0.6938, 0.1735, 0.4832], ["O", 0.765, 0.8921, 0.8658], ["O", 0.2232, 0.7893, 0.4204], ["O", 0.3043, 0.9779, 0.9824], ["O", 0.8378, 0.9333, 0.4484], ["O", 0.9275, 0.5243, 0.4225], ["Tb", 0.299, 0.2325, 0.4441], ["Tb", 0.2912, 0.8662, 0.8205], ["Tb", 0.8479, 0.0813, 0.5713], ["O", 0.5977, 0.3195, 0.8257], ["O", 0.8793, 0.2141, 0.0428], ["O", 0.2871, 0.0288, 0.454], ["O", 0.7862, 0.146, 0.2311], ["Tb", 0.0269, 0.8855, 0.07], ["O", 0.0575, 0.8955, 0.5128], ["Tb", 0.3863, 0.5845, 0.7334], ["O", 0.4211, 0.0548, 0.1502], ["O", 0.4381, 0.2583, 0.9651], ["O", 0.5871, 0.0452, 0.3435], ["O", 0.9586, 0.0109, 0.7253], ["O", 0.5098, 0.5215, 0.8737], ["Tb", 0.0909, 0.4688, 0.5332], ["P", 0.2262, 0.3398, 0.7102], ["O", 0.7669, 0.4057, 0.5802], ["Tb", 0.5418, 0.1292, 0.6613], ["Tb", 0.8144, 0.0911, 0.8693], ["P", 0.3796, 0.5401, 0.4415], ["O", 0.8635, 0.6973, 0.8313], ["Tb", 0.7469, 0.6469, 0.1559], ["Tb", 0.9032, 0.5106, 0.8772], ["O", 0.1718, 0.0398, 0.7729], ["P", 0.8696, 0.3426, 0.6345], ["O", 0.6718, 0.7287, 0.5738], ["O", 0.5577, 0.4861, 0.6666], ["Tb", 0.3015, 0.1594, 0.8709], ["Tb", 0.6216, 0.8388, 0.72], ["O", 0.3817, 0.6389, 0.5345], ["O", 0.4888, 0.7888, 0.3587], ["O", 0.9437, 0.6209, 0.2247], ["O", 0.1695, 0.2979, 0.8263], ["Tb", 0.1866, 0.3297, 0.188], ["P", 0.4987, 0.7672, 0.2223], ["O", 0.2186, 0.4794, 0.6986], ["O", 0.5977, 0.26, 0.2899], ["P", 0.3009, 0.0393, 0.1047], ["O", 0.4391, 0.7751, 0.7302], ["O", 0.4141, 0.0334, 0.7671], ["Tb", 0.3854, 0.868, 0.5175], ["P", 0.9831, 0.5119, 0.2963], ["O", 0.2427, 0.1639, 0.0776], ["P", 0.5658, 0.272, 0.9582], ["P", 0.595, 0.1727, 0.3969], ["P", 0.184, 0.6124, 0.9843], ["O", 0.6843, 0.7114, 0.9666], ["O", 0.966, 0.3896, 0.239], ["O", 0.695, 0.4844, 0.2782], ["O", 0.5493, 0.948, 0.5707], ["P", 0.1437, 0.7928, 0.5334], ["O", 0.5471, 0.6414, 0.1926], ["O", 0.352, 0.5839, 0.3159], ["Tb", 0.5016, 0.44, 0.2289], ["O", 0.0829, 0.8583, 0.8547], ["O", 0.1158, 0.5186, 0.3189], ["O", 0.2235, 0.812, 0.6368], ["O", 0.7564, 0.7123, 0.3471], ["P", 0.6018, 0.4677, 0.7925], ["O", 0.6308, 0.1495, 0.963], ["O", 0.872, 0.7784, 0.0359], ["O", 0.0496, 0.8307, 0.2636], ["O", 0.2733, 0.656, 0.8884], ["O", 0.3837, 0.7868, 0.1661], ["O", 0.9842, 0.0597, 0.1797], ["O", 0.2908, 0.4451, 0.4801], ["Tb", 0.7829, 0.3508, 0.1741], ["O", 0.9342, 0.2671, 0.5403], ["O", 0.2352, 0.5318, 0.0841], ["O", 0.0811, 0.5538, 0.9313], ["O", 0.707, 0.046, 0.7072], ["O", 0.9539, 0.4392, 0.6822], ["O", 0.0056, 0.0471, 0.9289]]}, "run_times": ["r²SCAN and HSE06 on the channel's crystal in our DFT code (8 atoms): 55 s on 16 vCPUs (Intel Xeon).", "melt, quench and vibrations of the glass with PET-MAD, 6 runs (104 atoms): 1,727 to 1,852 s each on 4 vCPUs (AMD EPYC).", "r²SCAN relaxation of the glass in our DFT code, 6 runs (104 atoms): 229 to 888 s each on 16 vCPUs (AMD EPYC, Intel Xeon).", "levels of the glass in our DFT code, once with HSE06 and twice with dielectric-dependent PBE0, 6 runs (104 atoms): 313 to 579 s each on 16 vCPUs (Intel Xeon).", "melt and quench of the insulator on the channel with PET-MAD, 10 runs (237 atoms): 518 to 1,222 s each on 16 vCPUs (AMD EPYC, Intel Xeon).", "r²SCAN relaxation of the stack in our DFT code, 10 runs (237 atoms): 330 to 985 s each on 16 vCPUs (AMD EPYC, Intel Xeon)."]}